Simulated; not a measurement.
{"formula": "Ni9Pt2Sb", "space_group": "P4/mmm", "property": "magnetic ground state among collinear orders", "method": {"name": "r²SCAN", "program": "dft", "known_error": "On metals of V to Ni other than oxides and halides in our tests, it told rightly whether a magnet has a net moment or is an antiferromagnet in 82 of 96, made strong magnets' net moments 14% too large on average, and gave moments to 13 of 22 that have no magnetic order. Its competing phases and elements may have used any of our builds. Put on one zero, their energies agreed within 0.13 meV per atom in nine of ten, but about one magnetic run in fifty ended in another state."}, "notes": ["The moments are spins alone, and a site's is that within a sphere whose radius is about 0.4 of its atom's shortest bond.", "A label such as Ni1 counts that element's sites, in the structure's order.", "The values with spin–orbit coupling rest on a further run, with no atom moved and the spins started along c. All the others leave it out.", "Moments that are too large can reverse the polarisation's sign, as they do in iron.", "In our tests r²SCAN made most magnetic metals' net moments too large, a few by over half. A weak moment can be several times too large, and even a large one may not be real."], "caution": "Some of these results are doubtful; see the notes after them.", "structure": {"cell": {"a": 3.656, "c": 10.872}, "sites": [["Ni", "1a", 0, 0, 0], ["Ni", "2e", 0, 0.5, 0.5], ["Ni", "2g", 0, 0, 0.3341], ["Ni", "4i", 0, 0.5, 0.1704], ["Pt", "2h", 0.5, 0.5, 0.3371], ["Sb", "1c", 0.5, 0.5, 0]], "relaxed_in": "r²SCAN", "starting_structure": "a calculated one from the Alexandria database"}, "values": {"magnetic_order": "ferromagnetic", "kind_of_order_is_decided_in_this_method": false, "net_moment_μB_per_formula_unit": 5.81, "magnetisation_T": 0.47, "site_moments_μB": {"Ni1": 0.29, "Ni2": 0.9, "Ni3": 0.86, "Ni4": 0.48, "Pt": 0.29}, "spin_polarisation_at_fermi_level_percent": -62, "with_spin_orbit": {"sizes_of_spin_moments_μB": {"Ni": {"from": 0.27, "to": 0.9}, "Pt": 0.29}, "net_spin_moment_μB_per_formula_unit": 5.76}, "without_it_on_the_same_k_points": {"sizes_of_spin_moments_μB": {"Ni": {"from": 0.28, "to": 0.91}, "Pt": 0.29}, "net_spin_moment_μB_per_formula_unit": 5.86}, "list_of_orders": [{"order": "parallel spins", "energy_meV_per_magnetic_atom": 0}, {"order": "spins opposed in none of the Ni3–Ni4 pairs at 2.55 Å, none of the Ni2–Ni3 pairs at 2.57 Å, none of the Ni3–Ni3 pairs at 3.60 Å and all of the Ni4–Ni4 pairs at 3.70 Å", "energy_meV_per_magnetic_atom": 5.2}, {"order": "spins opposed in none of the Ni3–Ni4 pairs at 2.55 Å, 1/4 of the Ni2–Ni3 pairs at 2.57 Å, none of the Ni3–Ni3 pairs at 3.60 Å and none of the Ni4–Ni4 pairs at 3.70 Å (0.2 to 0.8 μB on only 3/4 of the Ni)", "energy_meV_per_magnetic_atom": 42}]}, "ground_state": {"method": "r²SCAN", "program": "dft", "energy_above_hull_meV_per_atom": 36}, "notes_on_the_results": {"notes": ["By their coarse meshes of k-points, the list's energies can be several meV off.", "The polarisation is averaged over about 0.1 eV, and is negative since it favours the minority spin.", "The magnetic order is undecided, since the lowest states are too close to rank with confidence. One of them has opposed spins and no net moment, and the values are for another.", "This is the lowest state found from 21 collinear starts. The list's distances and energies, per magnetic atom, are from rougher runs with fewer k-points, on the structure relaxed from parallel spins. With the two compared states relaxed and with the full k-points, the best other state lies 3.8 meV per magnetic atom higher. The list leaves out further states, from +43 up. The atoms that count as magnetic here are 8/9 of the Ni."]}}